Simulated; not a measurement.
{"formula": "La3Rh8Sn", "space_group": "R3m", "property": "Mössbauer parameters", "of": {"nucleus": "119Sn"}, "method": {"name": "r²SCAN", "program": "dft", "known_error": "In our tests its isomer shifts missed 27 measured ones by 0.12 mm/s on average, and its splittings were typically a quarter off, and too large for tin(II)."}, "notes": ["The parameters are for atoms at rest. Velocities are for the γ ray of 23.87 keV. The splitting has the sign of eQVzz, for the excited level's tabulated quadrupole moment Q of −132 mb (Stone, IAEA, INDC(NDS)-0833, 2021).", "The isomer shift is against CaSnO₃ or SnO₂, from the density at the nucleus by a straight line that is fitted to the measured shifts of 27 sites. How well it ranks similar crystals hasn't been tested.", "Spin–orbit coupling is left out, which can move the gradients at and beside Sn. In our tests it moved some heavy elements' by next to nothing, and Bi's in Bi₂Se₃ by over half."], "values": {"sites": {"Sn": {"isomer_shift_mm_per_s": 2.29, "quadrupole_splitting_mm_per_s": 0.17, "Vzz_1e21_V_per_m2": -2.02, "asymmetry": 0, "Vzz_axis": "along c (towards a neighbouring La)"}}}, "structure": {"cell": {"a": 5.377, "c": 26.345}, "sites": [["La", "3a", 0, 0, 0], ["La", "3a", 0, 0, 0.1268], ["La", "3a", 0, 0, 0.5064], ["Rh", "3a", 0, 0, 0.3137], ["Rh", "3a", 0, 0, 0.8143], ["Rh", "9b", 0.1663, 0.8337, 0.8995], ["Rh", "9b", 0.1682, 0.8318, 0.3961], ["Sn", "3a", 0, 0, 0.6303]], "relaxed_in": "r²SCAN", "starting_structure": "a calculated one from the Alexandria database"}, "ground_state": {"method": "r²SCAN", "program": "dft", "energy_above_hull_meV_per_atom": 71, "magnetic_order": "none"}, "notes_on_the_results": {"notes": ["By Löwdin's projections, Sn's valence shell holds 1.46 s and 2.42 p electrons, of which the p orbital along the axis of Vzz holds 0.81 electrons, and the two across it 0.80 each on average. These counts move charge from anions to cations, so they compare only between sites with like neighbours, and to about 0.03 electron. In our tests an imbalance of under 0.2 electron followed the gradient poorly. In a few test crystals an s electron was worth about +3.6 mm/s of shift, and a p electron −0.4."]}, "run_times": {"this_property": ["r²SCAN single point with electric field gradients (12 atoms, 864 k-points): 23 s on 16 vCPUs (AMD EPYC).", "r²SCAN single point with electric field gradients (12 atoms, 500 k-points): 53 s on 4 vCPUs (AMD EPYC).", "r²SCAN single point (12 atoms, 500 k-points): 78 s on 4 vCPUs (AMD EPYC).", "Together these used 15 vCPU-minutes."]}}